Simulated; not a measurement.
{"formula": "HfN", "space_group": "Fm-3m", "property": "core-level shift in X-ray photoemission", "of": {"line": "Hf 4f", "reference": "hafnium, in space group 194"}, "method": {"name": "r²SCAN without spin–orbit coupling, with a core electron lifted to the Fermi level on one atom in a supercell of 32 atoms, and the valence electrons relaxed (ΔSCF). Our own script subtracts the reference crystal's result", "program": "VASP 6.6.1", "known_error": "In our tests on 43 lines of metals it missed the measured shifts by 0.3 eV on average, and Pd's and Pt's in intermetallics were about 0.6 too high."}, "notes": ["A positive shift is a higher binding energy than the reference's. The initial-state part is from the level's depth in the ground state, and the screening part is positive where the hole is screened less well than in the reference. Satellites, vibrations and surfaces are left out.", "The level's depth is from the crystal's own cell, and the screening part from two runs of the supercell with the same settings, with the hole and without. There the hole's atom is a species of its own, and the others may have softer PAW files.", "The reference was calculated at its measured structure.", "The remaining notes are on the crystal's structure and ground state.", "A real form can lie above another if it is made at high pressure or temperature. DFT can also misrank two forms, as r²SCAN puts rutile above anatase, and hcp Co above bcc."], "caution": "The crystal's structure or ground state is in some doubt; see the notes after the results.", "structure": {"cell": {"a": 4.525}, "sites": [["Hf", "4a", 0, 0, 0], ["N", "4b", 0.5, 0.5, 0.5]], "relaxed_in": "r²SCAN", "starting_structure": "a measured one from the Crystallography Open Database"}, "values": {"binding_energy_from_the_fermi_level_eV": 15.07, "binding_energy_shift_eV": 0.87, "initial_state_part_eV": 0.8, "screening_part_eV": 0.07, "counted_from": "the Fermi level", "reference_counted_from": "the Fermi level"}, "ground_state": {"method": "r²SCAN", "program": "our DFT code", "energy_above_hull_meV_per_atom": 39, "magnetic_order": "none"}, "notes_on_the_results": {"notes": ["The remaining notes are on the crystal's structure and ground state.", "The crystal lies 39 meV per atom above another structure of this formula, one from OQMD in space group P6_3/mmc."]}, "run_times": {"this_property": ["VASP, r²SCAN ground state with its core levels, 2 runs (2 atoms): 15 s (21×21×21 k-mesh) and 29 s (5,733 k-points) on 16 vCPUs.", "VASP, r²SCAN ΔSCF core-level binding energy from a ground state and a core-hole run, 2 runs: 2.9 min (32 atoms, 4×4×4 k-mesh) and 8.0 min (36 atoms, 48 k-points) on 16 vCPUs (AMD EPYC).", "Together these used 3.1 vCPU-hours.", "Its runs, timed or not, include those on its reference."]}}